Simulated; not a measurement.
{"material": "amorphous Co₈₆B₇Zr₇", "nominal_atomic_percent": {"B": 7.0, "Co": 86.0, "Zr": 7.0}, "how_its_cells_were_made": "The learned potential PET-OMat-S 1.0 cooled 4 melts of about 100 atoms (starting temperature 2500 to 2600 K) at 67 to 73 K/ps, with its pressure corrected to DFT's, to 45% of their starting temperature, and then to 300 K in a few ps. VASP, in r²SCAN at one k-point, with collinear spin from a ferromagnetic start, then relaxed each glass's atoms and volume at 0 K. So fast a quench leaves more disorder than a real glass has, and the composition may really crystallise or unmix.", "cell": "Number 4 of 4. One cell's values scatter about the glass's.", "atoms_in_the_cell": {"B": 7, "Co": 87, "Zr": 7}, "structure": {"method": "A learned potential's quench, relaxed in r²SCAN by VASP.", "cubic_cell_side_angstrom": 10.458, "positions_angstrom": {"B": [[3.03, 7.97, 6.48], [5.06, 4.83, 7.59], [0.38, 10.01, 1.48], [3.76, 9.58, 10.01], [7.82, 6.7, 3.54], [0.77, 6.22, 0.15], [7.24, 0.63, 8.45]], "Co": [[8.64, 9.61, 8.13], [5.05, 8.2, 6.09], [9.0, 8.74, 1.35], [2.32, 4.3, 5.36], [7.55, 8.81, 6.17], [9.63, 6.72, 2.58], [0.22, 4.74, 4.33], [7.53, 0.97, 3.79], [4.69, 2.34, 8.26], [2.09, 2.56, 0.61], [10.16, 9.9, 9.95], [5.79, 10.1, 7.42], [7.95, 4.97, 2.04], [6.33, 4.28, 8.94], [3.59, 6.99, 4.65], [6.04, 7.86, 4.04], [7.95, 0.2, 0.08], [0.07, 9.03, 3.32], [7.75, 8.25, 9.9], [3.69, 6.19, 7.08], [7.98, 0.64, 6.29], [8.09, 2.36, 1.46], [5.98, 5.66, 3.09], [8.83, 2.81, 5.67], [9.04, 0.34, 2.25], [4.33, 9.85, 1.48], [2.23, 9.21, 2.51], [5.37, 7.95, 0.15], [5.36, 5.72, 5.47], [4.41, 5.62, 1.35], [9.23, 2.75, 3.39], [8.23, 5.82, 8.68], [9.95, 9.23, 5.83], [7.46, 6.67, 5.52], [6.23, 3.78, 1.12], [3.05, 7.81, 0.42], [4.81, 1.31, 6.01], [8.23, 8.85, 3.83], [3.37, 2.29, 4.42], [8.69, 3.55, 8.01], [6.1, 10.09, 4.94], [0.23, 3.24, 9.46], [8.38, 3.95, 10.26], [0.83, 2.47, 4.77], [4.25, 6.0, 9.46], [2.04, 0.01, 0.33], [5.99, 1.33, 1.38], [0.05, 5.32, 8.82], [9.24, 5.2, 6.45], [0.39, 3.48, 6.89], [5.07, 0.97, 3.42], [4.2, 3.08, 2.07], [9.76, 0.64, 4.52], [4.43, 7.68, 2.45], [6.6, 9.66, 2.19], [3.42, 9.93, 6.32], [1.68, 8.46, 4.99], [2.0, 6.79, 9.06], [5.77, 10.14, 9.74], [8.39, 4.9, 4.31], [4.42, 3.71, 10.22], [3.9, 8.36, 8.39], [3.0, 1.09, 2.39], [1.26, 1.34, 8.82], [0.78, 1.23, 2.64], [9.12, 7.42, 7.23], [2.33, 4.97, 0.39], [6.73, 2.3, 7.23], [0.76, 8.11, 0.9], [3.92, 4.76, 3.7], [10.22, 1.55, 0.52], [3.45, 0.41, 8.45], [6.7, 2.14, 9.73], [4.07, 1.41, 0.04], [4.42, 3.64, 6.13], [3.96, 9.46, 4.03], [7.15, 7.43, 1.79], [9.11, 1.45, 8.77], [2.38, 1.77, 6.66], [1.79, 0.29, 4.7], [1.97, 3.48, 2.93], [10.41, 1.07, 6.76], [9.75, 7.11, 4.78], [6.98, 4.55, 6.63], [9.09, 6.33, 0.38], [10.14, 7.67, 9.25], [6.63, 5.92, 0.13]], "Zr": [[2.61, 4.01, 8.3], [1.3, 9.31, 7.84], [1.14, 6.35, 6.49], [6.21, 7.14, 8.02], [6.32, 3.22, 4.12], [10.42, 4.18, 1.51], [1.83, 6.42, 2.83]]}}, "density": {"method": "The volume that VASP's r²SCAN gave after the learned potential's quench.", "known_error": "Against 31 measured amorphous metals it was 3% high on average, and its root-mean-square error in a change was 9%.", "g_per_cm3": 8.48}}